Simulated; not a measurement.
{"material": "amorphous Sb₃₆Se₃₃Te₃₁", "nominal_atomic_percent": {"Sb": 36.0, "Se": 33.0, "Te": 31.0}, "how_its_cells_were_made": "A learned potential (a NEP) cooled 6 melts of about 100 atoms (starting temperature 1200 K) at 0.7 to 2.1 K/ps, under 0.3 GPa, and another, PET-MAD, annealed them. VASP, in r²SCAN+rVV10 without spin, then relaxed each glass's atoms and volume at 0 K. The melts were cooled under a load, which was chosen to bring six trial glasses near their measured densities. So fast a quench leaves more disorder than a real glass has, and the composition may really crystallise or unmix.", "cells": 6, "density": {"method": "The volume that VASP's r²SCAN+rVV10 gave after the learned potential's quench.", "known_error": "It was about 4% under the measured density in 32 chalcogenide glasses and films.", "g_per_cm3": 5.54}, "thermal_conductivity": {"method": "Calculated by the harmonic theory of Allen and Feldman, in r²SCAN+rVV10 without spin, by our plane-wave PAW DFT code. That relaxed each cell's atoms again at its volume, to 0.003 eV/Å, and found its force constants by perturbation theory, at 300 eV and Γ. They were interpolated to 4×4×4 wavevectors, with the long-ranged forces of the Born charges. Those forces are left out in cells 3, 5 and 6, where the filled and empty levels at that k-point, which may be a defect's, lie within 0.5 eV, and the levels there are smeared by 0.05 eV. A mode's diffusivity sums its couplings to the others by the heat flux, and we gave that sum's delta function a Gaussian's standard deviation of 0.29 to 0.3 meV, which is four spacings of the lower half of the modes. The modes have Bose–Einstein statistics, and the structure is frozen at every temperature. Anharmonicity, the long free paths of sound waves, any electrons' heat and a film's interfaces are left out.", "known_error": "It usually reads low, and it failed its check on changes. For about 35 chalcogenide glasses and films at room temperature, it gave a median of about 0.75 of the measured value, and 0.6 to 1.15 for eight in ten. Most bulk selenides read about 0.7, as did Ge₂Sb₂Te₅, the best-measured film, while one laboratory's films and two Te-rich glasses mostly read high. It followed the changes among bulk Ge–Ga–Se glasses, but among like tellurides it did worse than assuming none. Other temperatures are unchecked, and many such glasses soften or crystallise below 600 K.", "numerical_tests": "In tests on about ten chalcogenide cells, another k-point moved the value at 300 K by up to 4%, and the recommended 500 eV by about 1% at most. Leaving out the Born charges' forces lowered it by 2 to 6%. VASP's force constants, with our own sum, gave 7% more in one cell. Twice the atoms moved GeSe₂'s by −1 ± 3%.", "cautions": ["Some of these results are doubtful; see the notes after them."], "at_300_k_w_per_m_k": 0.165, "its_standard_error_over_the_cells": 0.003, "by_cell_at_300_k_w_per_m_k": {"1": 0.154, "2": 0.174, "3": 0.162, "4": 0.165, "5": 0.161, "6": 0.175}, "thermal_diffusivity_at_300_k_mm2_per_s": 0.135, "by_temperature_w_per_m_k": {"100 K": 0.152, "150 K": 0.16, "200 K": 0.163, "250 K": 0.165, "300 K": 0.165, "400 K": 0.166, "500 K": 0.167, "600 K": 0.167}, "notes_on_the_results": {"cautions": ["In cells 4 and 6, some interpolated modes away from Γ are imaginary, and are left out."]}}, "minimum_thermal_conductivity": {"method": "Cahill and Pohl's formula, for comparison, with the speeds of sound from Voigt's averages of VASP's r²SCAN+rVV10 elastic constants. For those a learned potential proposed how the ions follow a strain.", "known_error": "It reads high. For about 35 chalcogenides, the value at 300 K was a median 1.3 times the measured one, and 1.1 to 2.1 for eight in ten. Such cells' Young's moduli average about 14% under the measured ones, so the speeds are probably a little low.", "longitudinal_and_transverse_speeds_km_per_s": [2.24, 1.2], "at_300_k_w_per_m_k": 0.25, "at_high_temperature_w_per_m_k": 0.25}, "thermodynamics": {"method": "Our harmonic sums over the same r²SCAN+rVV10 modes of our DFT code, at constant volume.", "known_error": "They weren't checked against measurements. They leave out anharmonicity, expansion, the glass transition and the configurational entropy.", "heat_capacity_j_per_g_k": {"100 K": 0.185, "150 K": 0.206, "200 K": 0.215, "250 K": 0.219, "300 K": 0.222, "400 K": 0.224, "500 K": 0.226, "600 K": 0.226}, "vibrational_entropy_at_300_k_j_per_k_and_mole_of_atoms": 47.9, "zero_point_energy_mev_per_atom": 19.2}, "vibrations": {"method": "Our sums over the same harmonic r²SCAN+rVV10 modes and Allen–Feldman diffusivities of our DFT code, with the cells pooled. A participation ratio is 1 where all atoms share a mode's energy equally.", "known_error": "They weren't checked against measurements. In four cells of various glasses, VASP's wavenumbers agreed within about 5 cm⁻¹ (root mean square). So small a cell describes the lowest band poorly, and overstates a localised mode's participation ratio.", "columns": ["per cent of the modes", "their mean diffusivity in mm²/s", "per cent of the conductivity at 300 K", "their mean participation ratio at Γ", "per cent of the infrared intensity at Γ, by the Born charges of cells 1, 2 and 4"], "by_wavenumber_per_cm": {"0 to 20": [3.3, 0.513, 12.7, 0.39, 0.9], "20 to 40": [11.6, 0.283, 25.0, 0.5, 3.6], "40 to 60": [14.8, 0.195, 21.9, 0.49, 6.5], "60 to 80": [14.5, 0.14, 15.3, 0.45, 9.1], "80 to 100": [11.3, 0.098, 8.3, 0.37, 10.0], "100 to 120": [7.4, 0.068, 3.8, 0.24, 11.6], "120 to 140": [6.7, 0.064, 3.2, 0.2, 14.5], "140 to 160": [8.3, 0.058, 3.5, 0.22, 13.1], "160 to 180": [8.4, 0.059, 3.6, 0.22, 13.7], "180 to 200": [6.6, 0.037, 1.7, 0.14, 9.7], "200 to 220": [6.3, 0.022, 1.0, 0.09, 6.1], "220 to 240": [0.9, 0.007, 0.0, 0.04, 0.9], "240 to 260": [0.1, 0.009, 0.0, 0.02, 0.4]}}, "notes_on_the_results": {"remarks": ["2 of the 6 melts showed Bragg peaks at first, and ended amorphous only when cooled again, faster."]}, "run_times": ["r²SCAN+rVV10 relaxation, perturbation theory with a field and Allen–Feldman sums in our DFT code, 3 runs (100 atoms): 2,996 to 3,157 s each on 16 vCPUs (AMD EPYC).", "r²SCAN+rVV10 relaxation, perturbation theory and Allen–Feldman sums in our DFT code, 3 runs (100 atoms): 2,092 to 3,165 s each on 16 vCPUs (AMD EPYC)."]}